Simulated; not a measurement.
{"series": "V adatoms on metals' fcc (110) faces", "what_changes": "the substrate's metal", "about": "These values are gathered from the members' own records, and the series may have further members that aren't given here. A pair of members is compared in the methods that have both. The methods disagree on it if two put it in opposite orders, each by more than any stated margin, and it's otherwise too close to tell if one is within that margin. Signs are counted likewise. A percentage is null where the mean size is within the margin. Agreement between methods doesn't show that they're right.", "quantities": [{"quantity": "barrier for hopping, in the easiest direction, in eV", "methods_and_checks": ["Plane-wave PAW in the DFT code. Sites and paths were searched on a learned potential that was corrected to each member's first method, and were converged in every semilocal one, while any hybrid's values are single points. A barrier for hopping is the highest saddle on the lowest route that was found from the adatom's lowest site to a copy of it, less that site's energy. On flat faces, mostly of metals, r²SCAN+rVV10's barriers have a median error of 26% against 87 measurements, which misses our mark of 20%."], "members": [{"member": "Al(110)", "note": "Its own record lists a doubt, and the adatom is only metastable on the surface. A rearranged structure has an adsorption energy of -4.83 eV in r²SCAN+rVV10.", "r²SCAN+rVV10": 0.392}, {"member": "Cu(110)", "note": "Its own record lists a doubt, and the adatom is only metastable on the surface. A rearranged structure has an adsorption energy of -3.71 eV in r²SCAN+rVV10.", "r²SCAN+rVV10": 0.16, "PBEsol": 0.179, "RPBE": 0.158}, {"member": "Rh(110)", "note": "Its own record lists a doubt, and the adatom is only metastable on the surface. A rearranged structure has an adsorption energy of -6.81 eV in PBEsol.", "PBEsol": 0.145, "r²SCAN+rVV10": 0.11, "RPBE": 0.118}, {"member": "Ag(110)", "r²SCAN+rVV10": 0.206, "PBEsol": 0.246, "RPBE": 0.208}, {"member": "Ir(110)", "note": "Its own record lists a doubt.", "PBEsol": 0.505, "r²SCAN+rVV10": 0.377, "RPBE": 0.465}], "agreement": {"margin": 0.02, "all methods": {"on_each_member's_sign": {"agree": 4, "disagree": 0}, "on_each_pair's_order": {"agree": 6, "disagree": 0}}, "PBEsol against r²SCAN+rVV10": {"on_each_member's_sign": {"agree": 4, "disagree": 0}, "on_each_pair's_order": {"agree": 6, "disagree": 0}, "mean_difference": 0.0555, "mean_absolute_difference_as_percent_of_the_mean_size": 26.0, "mean_absolute_difference_in_changes_between_members_as_percent_of_their_mean_size": 39.2}, "RPBE against r²SCAN+rVV10": {"on_each_member's_sign": {"agree": 4, "disagree": 0}, "on_each_pair's_order": {"agree": 6, "disagree": 0}, "mean_difference": 0.024, "mean_absolute_difference_as_percent_of_the_mean_size": 11.7, "mean_absolute_difference_in_changes_between_members_as_percent_of_their_mean_size": 32.6}}}, {"quantity": "barrier for hopping, in any other direction, in eV", "methods_and_checks": ["Plane-wave PAW in the DFT code. Sites and paths were searched on a learned potential that was corrected to each member's first method, and were converged in every semilocal one, while any hybrid's values are single points. A barrier for hopping is the highest saddle on the lowest route that was found from the adatom's lowest site to a copy of it, less that site's energy. On flat faces, mostly of metals, r²SCAN+rVV10's barriers have a median error of 26% against 87 measurements, which misses our mark of 20%."], "members": [{"member": "Al(110)", "note": "Its own record lists a doubt, and the adatom is only metastable on the surface. A rearranged structure has an adsorption energy of -4.83 eV in r²SCAN+rVV10.", "r²SCAN+rVV10": 1.618, "PBEsol": 1.679, "RPBE": 1.394}, {"member": "Cu(110)", "note": "Its own record lists a doubt, and the adatom is only metastable on the surface. A rearranged structure has an adsorption energy of -3.71 eV in r²SCAN+rVV10.", "r²SCAN+rVV10": 1.335, "PBEsol": 1.561, "RPBE": 1.314}, {"member": "Rh(110)", "note": "Its own record lists a doubt, and the adatom is only metastable on the surface. A rearranged structure has an adsorption energy of -6.81 eV in PBEsol.", "PBEsol": 1.39, "r²SCAN+rVV10": 1.219, "RPBE": 1.199}, {"member": "Ag(110)", "r²SCAN+rVV10": 1.154, "PBEsol": 1.423, "RPBE": 1.133}, {"member": "Ir(110)", "note": "Its own record lists a doubt.", "PBEsol": 1.449, "r²SCAN+rVV10": 1.276, "RPBE": 1.217}], "agreement": {"margin": 0.02, "all methods": {"on_each_member's_sign": {"agree": 5, "disagree": 0}, "on_each_pair's_order": {"agree": 8, "disagree": 1, "too_close_to_tell": 1}}, "PBEsol against r²SCAN+rVV10": {"on_each_member's_sign": {"agree": 5, "disagree": 0}, "on_each_pair's_order": {"agree": 9, "disagree": 1}, "mean_difference": 0.18, "mean_absolute_difference_as_percent_of_the_mean_size": 13.6, "mean_absolute_difference_in_changes_between_members_as_percent_of_their_mean_size": 45.1}, "RPBE against r²SCAN+rVV10": {"on_each_member's_sign": {"agree": 5, "disagree": 0}, "on_each_pair's_order": {"agree": 9, "disagree": 0, "too_close_to_tell": 1}, "mean_difference": -0.069, "mean_absolute_difference_as_percent_of_the_mean_size": 5.2, "mean_absolute_difference_in_changes_between_members_as_percent_of_their_mean_size": 42.7}}}, {"quantity": "barrier for exchange with a surface atom, in eV", "methods_and_checks": ["Plane-wave PAW in the DFT code. Sites and paths were searched on a learned potential that was corrected to each member's first method, and were converged in every semilocal one, while any hybrid's values are single points. In an exchange the adatom takes a surface atom's place, and that atom becomes the adatom. On flat faces, mostly of metals, r²SCAN+rVV10's barriers have a median error of 26% against 87 measurements, which misses our mark of 20%."], "members": [{"member": "Al(110)", "note": "Its own record lists a doubt, and the adatom is only metastable on the surface. A rearranged structure has an adsorption energy of -4.83 eV in r²SCAN+rVV10.", "r²SCAN+rVV10": 0.173, "PBEsol": 0.144, "RPBE": 0.155}, {"member": "Cu(110)", "note": "Its own record lists a doubt, and the adatom is only metastable on the surface. A rearranged structure has an adsorption energy of -3.71 eV in r²SCAN+rVV10.", "r²SCAN+rVV10": 0.24, "PBEsol": 0.254, "RPBE": 0.207}, {"member": "Rh(110)", "note": "Its own record lists a doubt, and the adatom is only metastable on the surface. A rearranged structure has an adsorption energy of -6.81 eV in PBEsol.", "PBEsol": 0.308, "r²SCAN+rVV10": 0.19, "RPBE": 0.152}, {"member": "Ag(110)", "r²SCAN+rVV10": 0.172, "PBEsol": 0.234, "RPBE": 0.131}, {"member": "Ir(110)", "note": "Its own record lists a doubt.", "PBEsol": 0.852, "r²SCAN+rVV10": 0.785, "RPBE": 0.676}], "agreement": {"margin": 0.02, "all methods": {"on_each_member's_sign": {"agree": 5, "disagree": 0}, "on_each_pair's_order": {"agree": 5, "disagree": 2, "too_close_to_tell": 3}}, "PBEsol against r²SCAN+rVV10": {"on_each_member's_sign": {"agree": 5, "disagree": 0}, "on_each_pair's_order": {"agree": 5, "disagree": 1, "too_close_to_tell": 4}, "mean_difference": 0.0464, "mean_absolute_difference_as_percent_of_the_mean_size": 18.6, "mean_absolute_difference_in_changes_between_members_as_percent_of_their_mean_size": 26.8}, "RPBE against r²SCAN+rVV10": {"on_each_member's_sign": {"agree": 5, "disagree": 0}, "on_each_pair's_order": {"agree": 7, "disagree": 0, "too_close_to_tell": 3}, "mean_difference": -0.0478, "mean_absolute_difference_as_percent_of_the_mean_size": 15.3, "mean_absolute_difference_in_changes_between_members_as_percent_of_their_mean_size": 14.7}}}, {"quantity": "adsorption energy, in eV", "methods_and_checks": ["Plane-wave PAW in the DFT code. Sites and paths were searched on a learned potential that was corrected to each member's first method, and were converged in every semilocal one, while any hybrid's values are single points. An adsorption energy is from the clean slab and the free atom, and is negative where the atom binds. Against 26 measured adsorption energies of metal atoms, nearly all on metals, r²SCAN+rVV10's median error is 26% (0.53 eV; always guessing the measured median gives 15%), and it binds too strongly in 21. That misses our mark of 10%."], "members": [{"member": "Al(110)", "note": "Its own record lists a doubt, and the adatom is only metastable on the surface. A rearranged structure has an adsorption energy of -4.83 eV in r²SCAN+rVV10.", "r²SCAN+rVV10": -3.822, "PBEsol": -4.507, "RPBE": -3.726}, {"member": "Cu(110)", "note": "Its own record lists a doubt, and the adatom is only metastable on the surface. A rearranged structure has an adsorption energy of -3.71 eV in r²SCAN+rVV10.", "r²SCAN+rVV10": -3.486, "PBEsol": -3.989, "RPBE": -3.072}, {"member": "Rh(110)", "note": "Its own record lists a doubt, and the adatom is only metastable on the surface. A rearranged structure has an adsorption energy of -6.81 eV in PBEsol.", "PBEsol": -6.334, "r²SCAN+rVV10": -5.306, "RPBE": -5.119}, {"member": "Ag(110)", "r²SCAN+rVV10": -2.894, "PBEsol": -3.402, "RPBE": -2.481}, {"member": "Ir(110)", "note": "Its own record lists a doubt.", "PBEsol": -6.754, "r²SCAN+rVV10": -5.853, "RPBE": -5.55}], "agreement": {"margin": 0.02, "all methods": {"on_each_member's_sign": {"agree": 5, "disagree": 0}, "on_each_pair's_order": {"agree": 10, "disagree": 0}}, "PBEsol against r²SCAN+rVV10": {"on_each_member's_sign": {"agree": 5, "disagree": 0}, "on_each_pair's_order": {"agree": 10, "disagree": 0}, "mean_difference": -0.725, "mean_absolute_difference_as_percent_of_the_mean_size": 17.0, "mean_absolute_difference_in_changes_between_members_as_percent_of_their_mean_size": 18.6}, "RPBE against r²SCAN+rVV10": {"on_each_member's_sign": {"agree": 5, "disagree": 0}, "on_each_pair's_order": {"agree": 10, "disagree": 0}, "mean_difference": 0.283, "mean_absolute_difference_as_percent_of_the_mean_size": 6.6, "mean_absolute_difference_in_changes_between_members_as_percent_of_their_mean_size": 11.1}}}]}